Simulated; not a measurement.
{"formula": "ZnSb", "space_group": "Pbca", "property": "relaxed structure and ground state", "method": {"name": "r²SCAN+D3", "program": "dft", "in_general": "The crystal is relaxed with density functional theory in a plane-wave PAW code, using r²SCAN+D3, with spin. That is r²SCAN, a meta-GGA functional, with the D3(BJ) correction for dispersion forces. DFT starts from a learned potential's guess (PET-MAD or PET-OMat) where that lies near the starting structure, and from the starting structure too where the guess goes far. A few collinear magnetic orders are tried wherever a moment survives, and the relaxation keeps the starting symmetry unless such an order lowers it. All this is at 0 K, for perfectly ordered crystals, without zero-point energy, spin–orbit coupling or a Hubbard U. D3 adds an attraction between pairs of atoms, whose strength goes by their elements and their numbers of neighbours. It is used with Becke–Johnson damping and without its three-body term. D4 has one, but its pair terms differ too, since they depend on charges and have other fitted numbers. In the binding between layers, chains or molecules, that difference outweighed the triples in about half of 38 crystals that we compared. For some elements the pairs' strength can change abruptly with the number of neighbours, which put steps of up to 75 meV per atom in the energies of their measured crystals as we scaled the cells. Such steps turned up with Cr, Mn, Fe, Co, Ni, Ge, Mo, Tc, Ru, Pd, In, Sn, W, Re, Tl and Pb, though seldom with some of them."}, "values": {"volume_Å3_per_atom": 23.91, "density_g_per_cm3": 6.5, "formation_energy_eV_per_atom": -0.051, "band_gap_eV": 0.36, "least_direct_gap_eV": 0.72, "magnetic_order": "none"}, "structure": {"cell": {"a": 6.172, "b": 7.676, "c": 8.075}, "sites": [["Zn", "8c", 0.0377, 0.1044, 0.1272], ["Sb", "8c", 0.1424, 0.5837, 0.8912]], "relaxed_in": "r²SCAN+D3", "starting_structure": "a measured one from the Crystallography Open Database", "before_relaxation": {"space_group": "Pbca", "cell": {"a": 6.218, "b": 7.741, "c": 8.115}, "sites": [["Zn", "8c", 0.0461, 0.1115, 0.1327], ["Sb", "8c", 0.142, 0.5841, 0.8917]]}}, "measured": ["Measured at an unlisted temperature: a = 6.218 Å, b = 7.741 Å and c = 8.115 Å (Wyckoff, Crystal Structures, volume 1, 1963; COD 9008882). The relaxed volume is 2.1% smaller. In the measured cell, the relaxed fractional coordinates put every atom within 0.09 Å of its measured place."], "notes_on_the_results": {"notes": ["Relaxed ZnSb: space group Pbca, 16 atoms in the primitive cell, 23.91 Å³ per atom, 6.50 g/cm³", "Neighbours: Zn has 4 Sb at 2.64 to 2.84 Å and 1 Zn at 2.65 Å. Sb has 4 Zn at 2.64 to 2.84 Å and 1 Sb at 2.80 Å.", "Formation energy: −0.051 eV per atom, from hcp Zn (space group P6_3/mmc) and rhombohedral Sb (space group R-3m).", "Magnetism: no moments survive from a start with parallel spins.", "Band gap (r²SCAN+D3): 0.36 eV, indirect, from a point near k = (0.43, 0, 0) to a point near k = (0.27, 0.24, 0.12). At their nearest, the two edges' k-points lie 0.27 Å⁻¹ apart. The least direct gap is 0.72 eV, at a point near k = (0.47, 0, 0). Here k is in the reciprocal axes of the conventional cell."]}, "run_times": {"this_calculation": ["r²SCAN+D3 single point, 3 runs (16 atoms): from 19 s (120 k-points) to 26 s (24 k-points, spin-polarised) on 4 vCPUs (AMD EPYC), summing to 70 s.", "r²SCAN+D3 relaxation (16 atoms, 48 k-points, 6 steps): 24 s on 16 vCPUs (AMD EPYC).", "r²SCAN+D3 single point with band energies, 3 runs (16 atoms, 72 k-points): from 9 s (bands at 44 k-points) to 31 s (bands at 94 k-points) on 16 vCPUs, summing to 51 s.", "r²SCAN+D3 single point with band energies, 2 runs (16 atoms, 72 k-points, bands at 7 k-points): 16 to 17 s each on 4 vCPUs (AMD EPYC).", "s-dftd3, D3 dispersion energies at several volumes (16 atoms): 1 s on 4 vCPUs (Intel Xeon).", "Together these used 27 vCPU-minutes."]}}